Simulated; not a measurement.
{"series": "Selective deposition: Mn(iPr-amd)₂ [bis(N,N'-diisopropylacetamidinato)manganese] on a layer of aniline on each surface", "what_changes": "the surface", "about": "These values are gathered from the members' own records, and the series may have further members that aren't given here. A pair of members is compared in the methods that have both. The methods disagree on it if two put it in opposite orders, each by more than any stated margin, and it's otherwise too close to tell if one is within that margin. Signs are counted likewise. A percentage is null where the mean size is within the margin. Agreement between methods doesn't show that they're right.", "quantities": [{"quantity": "the whole precursor's adsorption energy on the full layer, in eV", "methods_and_checks": ["Plane-wave PAW DFT on slabs in the DFT code. Learned potentials proposed the structures, r²SCAN+rVV10 converged them, and any other method is a single point on those. Energies have no zero-point terms. Each member has the fastest of its searched reactions, by transition-state theory at 250 °C and 10 Pa, so the sort can change along the series. A product can fall back until its by-product leaves, or until a further step uses it up, which is assumed to take a second. An H atom that splits off an arriving molecule on a metal is assumed not to return. The layer is one packing in a small periodic cell, on an ideal slab, and a missing molecule repeats in every cell. A real layer has a range of gaps, and boundaries and dirt, and can spread aside to make room. A co-reactant can also change it, as by hydrolysing a silane's remaining ligands. So these numbers don't say whether a real film grows. No barrier in a layer has been checked against a measurement. Forty cases on layers were searched again, from another seed and with twice the effort. In r²SCAN+rVV10, 76 bound states moved by 0.06 eV on average (5% of the binding), and three were lower by 0.2 to 0.9 eV. 126 reactions' tops moved by 0.15 eV (13% of their mean distance from the gas's level): 12 were lower by 0.2 to 1.3 eV, and 14 higher by 0.2 to 1.0. So the fastest rate at 250 °C moved over a hundredfold on 17 of 75 faces. Both searches share their potentials and their rules for sites, and can miss the same path. These are calculated steps on ideal slabs, and no forecast of whether or where a film grows, even where the methods agree. A rule that we built on such steps called 22 of 50 published cases of selective deposition rightly (44%), where always saying “no selectivity” gets 25."], "members": [{"member": "bare TiN(100)", "r²SCAN+rVV10": -0.72, "rev-vdW-DF2": -0.62, "optB88-vdW": -0.99}]}, {"quantity": "the whole precursor's adsorption energy on the layer with one molecule missing, in eV", "methods_and_checks": ["Plane-wave PAW DFT on slabs in the DFT code. Learned potentials proposed the structures, r²SCAN+rVV10 converged them, and any other method is a single point on those. Energies have no zero-point terms. Each member has the fastest of its searched reactions, by transition-state theory at 250 °C and 10 Pa, so the sort can change along the series. A product can fall back until its by-product leaves, or until a further step uses it up, which is assumed to take a second. An H atom that splits off an arriving molecule on a metal is assumed not to return. The layer is one packing in a small periodic cell, on an ideal slab, and a missing molecule repeats in every cell. A real layer has a range of gaps, and boundaries and dirt, and can spread aside to make room. A co-reactant can also change it, as by hydrolysing a silane's remaining ligands. So these numbers don't say whether a real film grows. No barrier in a layer has been checked against a measurement. Forty cases on layers were searched again, from another seed and with twice the effort. In r²SCAN+rVV10, 76 bound states moved by 0.06 eV on average (5% of the binding), and three were lower by 0.2 to 0.9 eV. 126 reactions' tops moved by 0.15 eV (13% of their mean distance from the gas's level): 12 were lower by 0.2 to 1.3 eV, and 14 higher by 0.2 to 1.0. So the fastest rate at 250 °C moved over a hundredfold on 17 of 75 faces. Both searches share their potentials and their rules for sites, and can miss the same path. These are calculated steps on ideal slabs, and no forecast of whether or where a film grows, even where the methods agree. A rule that we built on such steps called 22 of 50 published cases of selective deposition rightly (44%), where always saying “no selectivity” gets 25."], "members": [{"member": "bare TiN(100)", "r²SCAN+rVV10": -0.92, "rev-vdW-DF2": -0.79, "optB88-vdW": -1.19}]}, {"quantity": "the energy of the fastest reaction's top on the layer with one molecule missing, from the reactants, in eV", "methods_and_checks": ["Plane-wave PAW DFT on slabs in the DFT code. Learned potentials proposed the structures, r²SCAN+rVV10 converged them, and any other method is a single point on those. Energies have no zero-point terms. Each member has the fastest of its searched reactions, by transition-state theory at 250 °C and 10 Pa, so the sort can change along the series. A product can fall back until its by-product leaves, or until a further step uses it up, which is assumed to take a second. An H atom that splits off an arriving molecule on a metal is assumed not to return. The layer is one packing in a small periodic cell, on an ideal slab, and a missing molecule repeats in every cell. A real layer has a range of gaps, and boundaries and dirt, and can spread aside to make room. A co-reactant can also change it, as by hydrolysing a silane's remaining ligands. So these numbers don't say whether a real film grows. No barrier in a layer has been checked against a measurement. Forty cases on layers were searched again, from another seed and with twice the effort. In r²SCAN+rVV10, 76 bound states moved by 0.06 eV on average (5% of the binding), and three were lower by 0.2 to 0.9 eV. 126 reactions' tops moved by 0.15 eV (13% of their mean distance from the gas's level): 12 were lower by 0.2 to 1.3 eV, and 14 higher by 0.2 to 1.0. So the fastest rate at 250 °C moved over a hundredfold on 17 of 75 faces. Both searches share their potentials and their rules for sites, and can miss the same path. These are calculated steps on ideal slabs, and no forecast of whether or where a film grows, even where the methods agree. A rule that we built on such steps called 22 of 50 published cases of selective deposition rightly (44%), where always saying “no selectivity” gets 25."], "members": [{"member": "bare TiN(100)", "note": "[C₆H₅N]H* + Mn(iPr-amd)₂ → [C₆H₅N]Mn(iPr-amd)* + HiPr-amd, where the inhibitor's group is in square brackets.", "r²SCAN+rVV10": 1.85, "rev-vdW-DF2": 2.34, "optB88-vdW": 1.72}]}]}